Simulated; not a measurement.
{"formula": "Zr2Al", "space_group": "Cmcm", "property": "optical response and colour of a metal", "method": {"name": "r²SCAN", "program": "dft", "known_error": "In our tests on 21 metals, its reflectance near 633 nm missed the measured one by 4 percentage points in the median, but by 19 to 28 in copper, TiN and AuAl₂, and in an earlier test by 38 in VN."}, "notes": ["The spectrum is that of independent particles, without local fields or spin–orbit coupling. The free electrons' damping isn't calculated, but taken as 0.1 eV. The transitions between bands are smeared by 0.1 eV, and their lifetimes, which would smooth peaks and dips, are left out.", "A reflectance is a flat surface's at normal incidence, and the colour is that of its mirror reflection in daylight. They and ε are means over polarisations. The film is free-standing and has that mean ε, and the sunlight is AM1.5G. The sphere is far smaller than the wavelength, and a value for a range is a mean over photon energy.", "The lowest plasmon is taken as the first energy at which ε₁ rises through zero with an ε₂ under 2, or under 5 if that zero is sharp. The strongest peak of energy loss can lie far higher. Over 8 eV ε₁ often grazes zero, so the plasmon can be many eV wide, and another zero could have counted. Its energy hasn't been tested against measurement."], "caution": "The crystal's structure or ground state is in some doubt; see the notes after the results.", "values": {"unscreened_plasma_energy_of_free_electrons_eV": 3.4, "least_unscreened_plasma_energy_over_polarisations_eV": 2.79, "polarisation_of_plasmon_and_onset": "along c", "lowest_plasmon_eV": 15.91, "interband_onset_eV": null, "reflectance_percent": {"450 nm": 54, "550 nm": 56, "633 nm": 57, "650 nm": 57}, "permittivity_at_633_nm": {"ε1": -1.2, "ε2": 24}, "interband_ε2": {"0.5 eV": 69, "0.75 eV": 48, "1 eV": 40, "1.25 eV": 37, "1.5 eV": 30, "2 eV": 23, "3 eV": 15, "5 eV": 8.0}, "plasmonic_quality_−ε1/ε2_at_633_nm": 0.05, "colour_CIELAB": {"L*": 80, "a*": -1, "b*": 2, "C*": 2}, "sunlight_absorbed_by_an_opaque_piece_percent": 40, "daylight_through_a_10_nm_film_percent": 20, "width_of_hyperbolic_range_eV": 0.0, "absorption_of_a_small_sphere_in_water_um2_per_um3": {"400 to 700 nm": 14, "700 to 1350 nm": 4.5}, "mean_interband_ε2_from_800_to_2500_nm": 43}, "structure": {"cell": {"a": 4.098, "b": 13.811, "c": 4.382}, "sites": [["Zr", "4c", 0, 0.0781, 0.25], ["Zr", "4c", 0, 0.7564, 0.25], ["Al", "4c", 0, 0.4132, 0.25]], "relaxed_in": "r²SCAN", "starting_structure": "a calculated one from the Alexandria database"}, "ground_state": {"method": "r²SCAN", "program": "dft", "energy_above_hull_meV_per_atom": 63, "magnetic_order": "none"}, "notes_on_the_results": {"notes": ["The free electrons' plasma energy is 3.40 eV (3.4 along a, 2.8 along b and 3.9 along c). The plasmon is given for light polarised along c, where the crystal conducts best. That polarisation's ε₁ first rises through zero at 0.96 eV, but with an ε₂ of 41 that is too damped to count as a plasmon. The lowest zero that is sharp, or has little loss, is the plasmon at 15.91 eV.", "For light polarised along c, the ε₂ of the transitions between bands is already over 1 at 0.3 eV, the lowest energy that is looked at, so no onset is given. A clear window, in which it stays under 1 just above the plasmon, is looked for only where the plasmon lies under 5 eV.", "At 633 nm, by axis, ε is −1.5 + 20i along a, −3.6 + 29i along b and 1.5 + 22i along c. Depending on the polarisation, it reflects 55% along a, 62% along b and 54% along c, a contrast of 7 points by the unrounded values.", "The absorption of a small sphere of it in water has no strong, clear peak between 0.5 and 5 eV, but rises to 65 μm² per μm³ by 5 eV. The sphere's plasmon needs ε₁ near −3.5 and a small ε₂.", "From 0.36 eV to 0.95 eV, ε₁ is negative for one polarisation and positive for another, and that is the widest of several such stretches. But to count as hyperbolic it has to be larger in size than ε₂ in both, and no such range is 0.05 eV wide. Within that stretch it comes nearest at 0.48 eV, where ε is −24 + 80i along a, 17 + 78i along b and −45 + 85i along c.", "The remaining notes are on the crystal's structure and ground state.", "Another structure of this formula, one from the Materials Project in space group P6_3/mmc, lies 52 meV per atom below the crystal."]}, "run_times": {"this_property": ["r²SCAN single point with independent-particle optics (6 atoms, 480 k-points, 240-point k-mesh for the optics, 84 bands, k·p interpolation between the k-points): 43 s on 4 vCPUs (Intel Xeon)."]}}